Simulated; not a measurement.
{"formula": "CoPO4", "space_group": "I-4", "property": "relaxed structure and formation energy", "method": {"name": "r²SCAN+U (U = 2.3 eV on Co)", "program": "dft", "known_error": "On oxides and halides with a U in our tests, it missed measured formation enthalpies by 0.03 eV per atom and volumes by 1% on average. Its competing phases and elements may have used any of our builds. Put on one zero, their energies agreed within 0.13 meV per atom in nine of ten, but about one magnetic run in fifty ended in another state."}, "notes": ["The hull is built from a list of measured and predicted phases of these elements, in the same method. Most of those were relaxed by a learned potential and then loosely by DFT, which in a few left the potential's cell as it was.", "The energies of the metals with a U, and of O₂, F₂ and Cl₂, each have a shift that is fitted to measured formation enthalpies.", "The formation energy is relative to Co's fitted energy, black P (measured enthalpies usually start from red P or else from white P, which lies higher) and O₂'s fitted energy.", "Its gap is called direct or indirect in the zone of the magnetic cell, which is twice as large as the crystal's primitive cell and folds its bands.", "In our tests on oxides, the gap in r²SCAN with a U missed measured ones by 0.5 eV on average, and was about as often too wide as too narrow.", "r²SCAN+U can choose the wrong magnetic order, or give one to a crystal that really has none."], "caution": "Some of these results are doubtful; see the notes after them.", "values": {"formation_energy_eV_per_atom": -1.892, "energy_above_hull_meV_per_atom": 63, "band_gap_eV": 1.6, "gap_is_direct": false, "least_direct_gap_eV": 1.78, "density_g_per_cm3": 2.78, "volume_Å3_per_atom": 15.3, "magnetic_order": "antiferromagnetic", "kind_of_order_is_decided_in_this_method": true, "net_moment_μB_per_formula_unit": 0.0, "dimensions_of_bonding": 3, "is_polar": false, "nearest_neighbours_Å": {"P–O": 1.54, "Co–O": 1.85}, "neighbours": {"Co": "4 O at 1.85 Å [CoO₄ tetrahedron]", "P": "4 O at 1.54 Å", "O": "1 P at 1.54 Å and 1 Co at 1.85 Å (P–O–Co 134°)"}, "lowest_mixture_of_other_formulas": [{"formula": "Co2P2O7", "space_group": "P2_1/c", "share_of_atoms": 0.917, "formation_energy_eV_per_atom": -2.133, "structure_is_from": "the Materials Project"}, {"formula": "O2", "share_of_atoms": 0.083}], "energy_above_that_mixture_meV_per_atom": 63}, "structure": {"cell": {"a": 4.818, "c": 7.911}, "sites": [["Co", "2a", 0, 0, 0], ["P", "2c", 0, 0.5, 0.25], ["O", "8g", 0.1359, 0.2743, 0.1404]], "relaxed_in": "r²SCAN+U (U = 2.3 eV on Co)", "before_relaxation": {"source": "a calculated one from the Open Quantum Materials Database", "space_group": "I-4", "cell": {"a": 4.756, "c": 7.188}, "sites": [["Co", "2a", 0, 0, 0], ["P", "2c", 0, 0.5, 0.25], ["O", "8g", 0.1683, 0.2836, 0.1347]]}}, "notes_on_the_results": {"notes": ["DFT reaches this structure both by itself and after a learned potential has taken the relaxation's first steps. No distortion of lower symmetry was looked for, except any that an order of spins or orbitals brings, so the crystal may be unstable against one.", "Through its 4 O, Co shares corners with 4 P. Through its 4 O, P shares corners with 4 Co.", "Another structure of this formula, one from the Materials Project in space group Cmcm, lies 48 meV per atom below the crystal. That structure has a formation energy of −1.941 eV per atom and 10.6 Å³ per atom, and is listed with 12 atoms in its primitive cell. On its own mesh of k-points, that structure's gap is 1.4 eV in r²SCAN+U (a full calculation may find another magnetic order, and a gap that differs by about 1 eV).", "Another structure of this formula, one from the Materials Project in space group Pnma, lies 41 meV per atom below the crystal.", "Occupations of the d shells' natural orbitals, out of 1 for each spin, with U = 2.3 eV on Co: Co, majority 1.00 × 2, 0.99 × 3 and minority 1.00, 0.25 × 3, 0.16.", "The electrons with a U may settle in several states, and this is the lowest that a search found in this cell."]}, "run_times": {"relaxation_and_ground_state": ["The learned potential PET-OMat, first guess at the structure, which DFT may not use (6 atoms): 9 s on 4 vCPUs (AMD EPYC).", "r²SCAN+U single point, 17 runs (spin-polarised): from 6 s (6 atoms, 4×4×4 k-mesh, light settings) to 46 s (12 atoms, 216 k-points) on 4 vCPUs (Intel Xeon), summing to 4.1 min.", "r²SCAN+U single point (12 atoms, 108 k-points, spin-polarised, light settings): 9 s on 16 vCPUs (Intel Xeon).", "r²SCAN+U search for the lowest filling of the orbitals, 3 runs (spin-polarised, light settings): from 10 s (12 atoms, 18 k-points) to 26 s (6 atoms, 3×3×3 k-mesh) on 4 vCPUs (Intel Xeon), summing to 58 s.", "r²SCAN+U relaxation, 4 runs (6 atoms, spin-polarised): from 13 s (4×4×4 k-mesh, 2 steps) to 20 s (5×5×5 k-mesh, 7 steps) on 4 vCPUs (Intel Xeon), summing to 63 s.", "r²SCAN+U single point (6 atoms, 4×4×4 k-mesh, light settings): 4 s on 4 vCPUs (Intel Xeon).", "r²SCAN+U single point with band energies, 2 runs (12 atoms, 216 k-points, spin-polarised): 8 s (bands at 6 k-points) and 20 s (bands at 52 k-points) on 16 vCPUs.", "Together these used 35 vCPU-minutes."]}}